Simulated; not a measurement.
{"material": "amorphous Si₀.₈Y₀.₂O₁.₆₃N₀.₁₈ on GaN", "family": "amorphous insulators on GaN and silicon carbide", "design": {"channel": "GaN", "host": "Si", "guest": "Y", "share": 0.2, "nitrogen": 0.1}, "what": "one periodic stack of amorphous Si₀.₈Y₀.₂O₁.₆₃N₀.₁₈ and GaN(0001), with two interfaces", "formula": "Ga120Y9H18N129O81Si36", "method": "Quenched from the melt with the learned potential PET-MAD, and partly relaxed in r²SCAN with the channel's inner planes held. The barriers use this stack's line-up, HSE06 edges for the channel, and dielectric-dependent PBE0 edges for the vibrating glass. The channel is two mirrored halves, whose backs are capped with hydrogen and face each other across a gap.", "check_against_measurements": {"summary": "Barriers for holes were compared with 18 photoemission values from three groups, mostly of simple oxides on GaN. A change of insulator within one group's values was 0.63 eV off, against 1.03 eV for predicting no change, but among the metal oxides alone it was hardly better than predicting no change. Barriers for electrons failed the same check (1.6 eV off, no better than no change), and oxynitrides, the interface's own dipole and the other properties are unchecked.", "properties": {"barrier for holes": {"bar": "missed, with an error in a change of 0.63 eV, where 0.5 was allowed and predicting no change gives 1.03", "least_change_taken_as_resolved": "0.65 eV"}}, "failed": {"barrier for electrons": "an error in a change of 1.63 eV, against a bar of 0.50 and 1.60 for predicting no change"}}, "known_limit": "Against 12 measured cases on GaN and SiC, ten of this method's conduction edges were within about 0.8 eV, as often high as low. MgO's was about 3 eV too low, and that of an oxide of Al and Ti 1.5 eV too high. So a change in the barrier for electrons between insulators was no better than predicting none.", "caveats": ["By our own rule, a cell is partly crystallised if its cations' strongest Bragg peak is over half a perfect crystal's. Glassy ones have 0.15 to 0.4 of it, and some lie between.", "The hybrid's gaps of these glasses can miss those of real films by about 2 eV either way. Silica's is 9.9 eV against a measured 8.9 (Afanas'ev and Stesmans, 2000), and MgO's barriers on GaN are 2.3 eV for holes and 0.1 for electrons, against a measured 1.2 and 2.8 (Supardan and colleagues, 2019)."], "against_photoemission": "This very pair wasn't compared. In the check's SiO₂ on GaN, the barrier for holes is within 0.1 eV of the median of 2 series of measurements (whose values span 1.2 eV). Nitrogen moves the valence edge, and this design may miss by another amount.", "quench_ps": 13.8, "partly_crystallised": false, "strongest_bragg_peak_of_the_cations": 0.171, "barriers_ev": {"electrons": 2.13, "holes": 2.275}, "r2scan_gap_at_one_k_point_ev": 1.918, "largest_force_left_ev_angstrom": 0.046, "structure_from_learned_potential": {"lattice_angstrom": [[9.567, 5.524, 0.0], [-9.567, 5.524, 0.0], [0.0, 0.0, 47.265]], "sites_fractional": [["Ga", 0.0, 0.5001, 0.5929], ["Ga", 0.1676, 0.8363, 0.5938], ["Ga", 0.0042, 0.0082, 0.5924], ["Ga", 0.1647, 0.3328, 0.5958], ["Ga", 0.3346, 0.6684, 0.5911], ["Ga", 0.3295, 0.1659, 0.5914], ["Ga", 0.4997, 0.4985, 0.5924], ["Ga", 0.668, 0.8251, 0.5914], ["Ga", 0.4955, 0.9966, 0.5921], ["Ga", 0.6581, 0.3301, 0.5915], ["Ga", 0.8333, 0.6632, 0.5969], ["Ga", 0.8312, 0.1559, 0.5954], ["N", 0.1649, 0.6664, 0.5794], ["N", 0.3327, 0.0001, 0.5787], ["N", 0.1686, 0.1734, 0.5782], ["N", 0.3323, 0.5006, 0.58], ["N", 0.5023, 0.8329, 0.5796], ["N", 0.4966, 0.3318, 0.5774], ["N", 0.6697, 0.6583, 0.5786], ["N", 0.8306, 0.9957, 0.579], ["N", 0.6672, 0.1637, 0.5815], ["N", 0.8322, 0.4972, 0.5814], ["N", 0.9988, 0.8344, 0.5818], ["N", 0.9938, 0.3283, 0.5817], ["Ga", 0.1664, 0.6669, 0.5383], ["Ga", 0.3331, 0.0003, 0.5381], ["Ga", 0.1672, 0.1683, 0.538], ["Ga", 0.3331, 0.4991, 0.5388], ["Ga", 0.5006, 0.8332, 0.5382], ["Ga", 0.4992, 0.3333, 0.5375], ["Ga", 0.6673, 0.6647, 0.5383], ["Ga", 0.8331, 0.9999, 0.5384], ["Ga", 0.6675, 0.1662, 0.5392], ["Ga", 0.8332, 0.5006, 0.5391], ["Ga", 0.9992, 0.8332, 0.5396], ["Ga", 0.9993, 0.332, 0.5395], ["N", 0.0, 0.5, 0.5251], ["N", 0.1667, 0.8333, 0.5251], ["N", 0.0, 0.0, 0.5251], ["N", 0.1667, 0.3333, 0.5251], ["N", 0.3333, 0.6667, 0.5251], ["N", 0.3333, 0.1667, 0.5251], ["N", 0.5, 0.5, 0.5251], ["N", 0.6667, 0.8333, 0.5251], ["N", 0.5, 0.0, 0.5251], ["N", 0.6667, 0.3333, 0.5251], ["N", 0.8333, 0.6667, 0.5251], ["N", 0.8333, 0.1667, 0.5251], ["Ga", 0.0, 0.5, 0.4837], ["Ga", 0.1667, 0.8333, 0.4837], ["Ga", 0.0, 0.0, 0.4837], ["Ga", 0.1667, 0.3333, 0.4837], ["Ga", 0.3333, 0.6667, 0.4837], ["Ga", 0.3333, 0.1667, 0.4837], ["Ga", 0.5, 0.5, 0.4837], ["Ga", 0.6667, 0.8333, 0.4837], ["Ga", 0.5, 0.0, 0.4837], ["Ga", 0.6667, 0.3333, 0.4837], ["Ga", 0.8333, 0.6667, 0.4837], ["Ga", 0.8333, 0.1667, 0.4837], ["N", 0.1667, 0.6667, 0.4702], ["N", 0.3333, 1.0, 0.4702], ["N", 0.1667, 0.1667, 0.4702], ["N", 0.3333, 0.5, 0.4702], ["N", 0.5, 0.8333, 0.4702], ["N", 0.5, 0.3333, 0.4702], ["N", 0.6667, 0.6667, 0.4702], ["N", 0.8333, 1.0, 0.4702], ["N", 0.6667, 0.1667, 0.4702], ["N", 0.8333, 0.5, 0.4702], ["N", 0.0, 0.8333, 0.4702], ["N", 1.0, 0.3333, 0.4702], ["Ga", 0.1667, 0.6667, 0.4288], ["Ga", 0.3333, 1.0, 0.4288], ["Ga", 0.1667, 0.1667, 0.4288], ["Ga", 0.3333, 0.5, 0.4288], ["Ga", 0.5, 0.8333, 0.4288], ["Ga", 0.5, 0.3333, 0.4288], ["Ga", 0.6667, 0.6667, 0.4288], ["Ga", 0.8333, 1.0, 0.4288], ["Ga", 0.6667, 0.1667, 0.4288], ["Ga", 0.8333, 0.5, 0.4288], ["Ga", 0.0, 0.8333, 0.4288], ["Ga", 1.0, 0.3333, 0.4288], ["N", 0.0, 0.5, 0.4152], ["N", 0.1667, 0.8333, 0.4152], ["N", 0.0, 0.0, 0.4152], ["N", 0.1667, 0.3333, 0.4152], ["N", 0.3333, 0.6667, 0.4152], ["N", 0.3333, 0.1667, 0.4152], ["N", 0.5, 0.5, 0.4152], ["N", 0.6667, 0.8333, 0.4152], ["N", 0.5, 0.0, 0.4152], ["N", 0.6667, 0.3333, 0.4152], ["N", 0.8333, 0.6667, 0.4152], ["N", 0.8333, 0.1667, 0.4152], ["Ga", 0.0, 0.5, 0.3738], ["Ga", 0.1667, 0.8333, 0.3738], ["Ga", 0.0, 0.0, 0.3738], ["Ga", 0.1667, 0.3333, 0.3738], ["Ga", 0.3333, 0.6667, 0.3738], ["Ga", 0.3333, 0.1667, 0.3738], ["Ga", 0.5, 0.5, 0.3738], ["Ga", 0.6667, 0.8333, 0.3738], ["Ga", 0.5, 0.0, 0.3738], ["Ga", 0.6667, 0.3333, 0.3738], ["Ga", 0.8333, 0.6667, 0.3738], ["Ga", 0.8333, 0.1667, 0.3738], ["N", 0.1667, 0.6667, 0.3603], ["N", 0.3333, 1.0, 0.3603], ["N", 0.1667, 0.1667, 0.3603], ["N", 0.3333, 0.5, 0.3603], ["N", 0.5, 0.8333, 0.3603], ["N", 0.5, 0.3333, 0.3603], ["N", 0.6667, 0.6667, 0.3603], ["N", 0.8333, 1.0, 0.3603], ["N", 0.6667, 0.1667, 0.3603], ["N", 0.8333, 0.5, 0.3603], ["N", 0.0, 0.8333, 0.3603], ["N", 1.0, 0.3333, 0.3603], ["H", 0.3333, 1.0, 0.3387], ["H", 0.1667, 0.1667, 0.3387], ["H", 0.3333, 0.5, 0.3387], ["H", 0.5, 0.8333, 0.3387], ["H", 0.6667, 0.6667, 0.3387], ["H", 0.6667, 0.1667, 0.3387], ["H", 0.8333, 0.5, 0.3387], ["H", 0.0, 0.8333, 0.3387], ["H", 1.0, 0.3333, 0.3387], ["Ga", 0.0036, 0.4982, 0.9998], ["Ga", 0.1707, 0.8385, 0.0009], ["Ga", 0.0091, 0.014, 0.9953], ["Ga", 0.1761, 0.3368, 0.0025], ["Ga", 0.338, 0.6683, 0.0002], ["Ga", 0.34, 0.1665, 0.9985], ["Ga", 0.508, 0.5037, 0.9998], ["Ga", 0.6713, 0.837, 0.9991], ["Ga", 0.5042, 0.9996, 0.0029], ["Ga", 0.67, 0.3325, 0.0011], ["Ga", 0.8374, 0.6663, 0.9984], ["Ga", 0.8339, 0.1685, 0.0018], ["N", 0.1697, 0.6676, 0.0127], ["N", 0.3359, 0.002, 0.0148], ["N", 0.1757, 0.1697, 0.0132], ["N", 0.3401, 0.5043, 0.0141], ["N", 0.5025, 0.8309, 0.014], ["N", 0.5017, 0.3355, 0.0134], ["N", 0.6731, 0.6702, 0.0128], ["N", 0.8403, 0.0032, 0.0126], ["N", 0.6695, 0.1676, 0.0161], ["N", 0.8383, 0.5005, 0.0133], ["N", 0.0006, 0.8401, 0.0115], ["N", 0.0081, 0.3351, 0.0141], ["Ga", 0.1671, 0.6668, 0.0545], ["Ga", 0.3335, 0.0008, 0.0553], ["Ga", 0.1677, 0.1658, 0.0545], ["Ga", 0.3347, 0.5009, 0.0552], ["Ga", 0.5005, 0.8328, 0.0551], ["Ga", 0.4994, 0.3331, 0.0546], ["Ga", 0.6678, 0.6673, 0.0543], ["Ga", 0.835, 0.0002, 0.0541], ["Ga", 0.6671, 0.1671, 0.056], ["Ga", 0.8339, 0.5002, 0.0546], ["Ga", 0.9993, 0.8348, 0.0535], ["Ga", 0.0009, 0.3338, 0.0552], ["N", 0.0, 0.5, 0.0685], ["N", 0.1667, 0.8333, 0.0685], ["N", 0.0, 0.0, 0.0685], ["N", 0.1667, 0.3333, 0.0685], ["N", 0.3333, 0.6667, 0.0685], ["N", 0.3333, 0.1667, 0.0685], ["N", 0.5, 0.5, 0.0685], ["N", 0.6667, 0.8333, 0.0685], ["N", 0.5, 0.0, 0.0685], ["N", 0.6667, 0.3333, 0.0685], ["N", 0.8333, 0.6667, 0.0685], ["N", 0.8333, 0.1667, 0.0685], ["Ga", 0.0, 0.5, 0.1099], ["Ga", 0.1667, 0.8333, 0.1099], ["Ga", 0.0, 0.0, 0.1099], ["Ga", 0.1667, 0.3333, 0.1099], ["Ga", 0.3333, 0.6667, 0.1099], ["Ga", 0.3333, 0.1667, 0.1099], ["Ga", 0.5, 0.5, 0.1099], ["Ga", 0.6667, 0.8333, 0.1099], ["Ga", 0.5, 0.0, 0.1099], ["Ga", 0.6667, 0.3333, 0.1099], ["Ga", 0.8333, 0.6667, 0.1099], ["Ga", 0.8333, 0.1667, 0.1099], ["N", 0.1667, 0.6667, 0.1234], ["N", 0.3333, 1.0, 0.1234], ["N", 0.1667, 0.1667, 0.1234], ["N", 0.3333, 0.5, 0.1234], ["N", 0.5, 0.8333, 0.1234], ["N", 0.5, 0.3333, 0.1234], ["N", 0.6667, 0.6667, 0.1234], ["N", 0.8333, 1.0, 0.1234], ["N", 0.6667, 0.1667, 0.1234], ["N", 0.8333, 0.5, 0.1234], ["N", 0.0, 0.8333, 0.1234], ["N", 1.0, 0.3333, 0.1234], ["Ga", 0.1667, 0.6667, 0.1648], ["Ga", 0.3333, 1.0, 0.1648], ["Ga", 0.1667, 0.1667, 0.1648], ["Ga", 0.3333, 0.5, 0.1648], ["Ga", 0.5, 0.8333, 0.1648], ["Ga", 0.5, 0.3333, 0.1648], ["Ga", 0.6667, 0.6667, 0.1648], ["Ga", 0.8333, 1.0, 0.1648], ["Ga", 0.6667, 0.1667, 0.1648], ["Ga", 0.8333, 0.5, 0.1648], ["Ga", 0.0, 0.8333, 0.1648], ["Ga", 1.0, 0.3333, 0.1648], ["N", 0.0, 0.5, 0.1784], ["N", 0.1667, 0.8333, 0.1784], ["N", 0.0, 0.0, 0.1784], ["N", 0.1667, 0.3333, 0.1784], ["N", 0.3333, 0.6667, 0.1784], ["N", 0.3333, 0.1667, 0.1784], ["N", 0.5, 0.5, 0.1784], ["N", 0.6667, 0.8333, 0.1784], ["N", 0.5, 0.0, 0.1784], ["N", 0.6667, 0.3333, 0.1784], ["N", 0.8333, 0.6667, 0.1784], ["N", 0.8333, 0.1667, 0.1784], ["Ga", 0.0, 0.5, 0.2198], ["Ga", 0.1667, 0.8333, 0.2198], ["Ga", 0.0, 0.0, 0.2198], ["Ga", 0.1667, 0.3333, 0.2198], ["Ga", 0.3333, 0.6667, 0.2198], ["Ga", 0.3333, 0.1667, 0.2198], ["Ga", 0.5, 0.5, 0.2198], ["Ga", 0.6667, 0.8333, 0.2198], ["Ga", 0.5, 0.0, 0.2198], ["Ga", 0.6667, 0.3333, 0.2198], ["Ga", 0.8333, 0.6667, 0.2198], ["Ga", 0.8333, 0.1667, 0.2198], ["N", 0.1667, 0.6667, 0.2333], ["N", 0.3333, 1.0, 0.2333], ["N", 0.1667, 0.1667, 0.2333], ["N", 0.3333, 0.5, 0.2333], ["N", 0.5, 0.8333, 0.2333], ["N", 0.5, 0.3333, 0.2333], ["N", 0.6667, 0.6667, 0.2333], ["N", 0.8333, 1.0, 0.2333], ["N", 0.6667, 0.1667, 0.2333], ["N", 0.8333, 0.5, 0.2333], ["N", 0.0, 0.8333, 0.2333], ["N", 1.0, 0.3333, 0.2333], ["H", 0.3333, 1.0, 0.2549], ["H", 0.1667, 0.1667, 0.2549], ["H", 0.3333, 0.5, 0.2549], ["H", 0.5, 0.8333, 0.2549], ["H", 0.6667, 0.6667, 0.2549], ["H", 0.6667, 0.1667, 0.2549], ["H", 0.8333, 0.5, 0.2549], ["H", 0.0, 0.8333, 0.2549], ["H", 1.0, 0.3333, 0.2549], ["O", 0.7475, 0.6097, 0.9032], ["O", 0.2339, 0.665, 0.7305], ["O", 0.6575, 0.8568, 0.9616], ["O", 0.2221, 0.3598, 0.9606], ["Si", 0.897, 0.5534, 0.6563], ["Si", 0.3583, 0.5133, 0.9485], ["Si", 0.4327, 0.0264, 0.8974], ["Si", 0.4633, 0.3148, 0.6409], ["O", 0.6468, 0.8763, 0.79], ["N", 0.9962, 0.1883, 0.6785], ["O", 0.6078, 0.138, 0.7479], ["Si", 0.7459, 0.5707, 0.8181], ["Y", 0.6439, 0.1609, 0.6559], ["N", 0.8402, 0.6543, 0.6381], ["O", 0.6879, 0.4113, 0.7552], ["O", 0.141, 0.7454, 0.7731], ["Si", 0.9794, 0.617, 0.8284], ["Si", 0.0603, 0.0846, 0.8053], ["O", 0.5901, 0.6358, 0.8592], ["O", 0.8424, 0.6024, 0.8467], ["O", 0.0178, 0.2886, 0.9261], ["O", 0.7588, 0.7102, 0.8059], ["O", 0.4557, 0.2396, 0.7281], ["O", 0.8335, 0.8471, 0.8728], ["O", 0.541, 0.1402, 0.919], ["Si", 0.6505, 0.1768, 0.8556], ["O", 0.6669, 0.775, 0.6275], ["O", 0.8559, 0.8449, 0.9324], ["O", 0.7787, 0.0203, 0.9139], ["O", 0.4366, 0.6747, 0.6996], ["Si", 0.4394, 0.2408, 0.8645], ["O", 0.3116, 0.885, 0.9102], ["O", 0.3104, 0.4383, 0.7635], ["O", 0.3814, 0.1753, 0.8329], ["N", 0.6138, 0.2986, 0.867], ["O", 0.4835, 0.3036, 0.6749], ["O", 0.495, 0.5222, 0.9611], ["N", 0.3344, 0.8406, 0.6813], ["O", 0.4803, 0.46, 0.6302], ["Y", 0.8381, 0.465, 0.8861], ["O", 0.2025, 0.8567, 0.6316], ["O", 0.8288, 0.1707, 0.7986], ["Si", 0.7578, 0.7474, 0.6504], ["O", 0.0579, 0.1496, 0.8362], ["N", 0.0882, 0.4716, 0.7718], ["O", 0.7815, 0.0389, 0.7384], ["O", 0.1898, 0.2278, 0.9085], ["Si", 0.0819, 0.1724, 0.7062], ["O", 0.635, 0.3021, 0.9637], ["N", 0.0631, 0.0782, 0.957], ["O", 0.3395, 0.4971, 0.914], ["O", 0.8016, 0.1105, 0.6357], ["Si", 0.7242, 0.8777, 0.9312], ["O", 0.9417, 0.5742, 0.6894], ["O", 0.6163, 0.7527, 0.9088], ["O", 0.3256, 0.6348, 0.9594], ["Si", 0.4461, 0.1147, 0.81], ["O", 0.8264, 0.3566, 0.9207], ["O", 0.6464, 0.6412, 0.6732], ["N", 0.0394, 0.5202, 0.841], ["O", 0.315, 0.6917, 0.8563], ["O", 0.1393, 0.0, 0.7944], ["Si", 0.1391, 0.3523, 0.7617], ["O", 0.7076, 0.9697, 0.8391], ["O", 0.5919, 0.1276, 0.8226], ["O", 0.038, 0.5642, 0.6346], ["Si", 0.8244, 0.9221, 0.7297], ["Si", 0.3042, 0.6988, 0.6982], ["Si", 0.1816, 0.875, 0.7983], ["O", 0.3228, 0.1814, 0.6297], ["Si", 0.6999, 0.7137, 0.8856], ["O", 0.8177, 0.2325, 0.8587], ["O", 0.0084, 0.7382, 0.918], ["O", 0.8194, 0.6229, 0.9605], ["Si", 0.7068, 0.7709, 0.7807], ["Y", 0.9524, 0.363, 0.6907], ["O", 0.5622, 0.6353, 0.7699], ["Si", 0.4854, 0.4958, 0.8423], ["Y", 0.0032, 0.3184, 0.8224], ["O", 0.3155, 0.6952, 0.632], ["O", 0.1006, 0.2273, 0.7855], ["O", 0.1705, 0.8397, 0.9626], ["O", 0.3618, 0.1433, 0.9583], ["O", 0.8255, 0.8294, 0.7566], ["O", 0.0159, 0.4818, 0.9602], ["O", 0.5913, 0.2918, 0.6285], ["Si", 0.5663, 0.648, 0.7009], ["Si", 0.9203, 0.0737, 0.6517], ["O", 0.7227, 0.1574, 0.6963], ["N", 0.3916, 0.3681, 0.8668], ["Si", 0.4092, 0.568, 0.7836], ["Si", 0.5591, 0.254, 0.7534], ["Si", 0.8579, 0.6998, 0.9308], ["O", 0.8953, 0.976, 0.8007], ["O", 0.0793, 0.7804, 0.8237], ["Si", 0.7718, 0.0129, 0.8075], ["O", 0.8607, 0.9096, 0.6619], ["Si", 0.5178, 0.153, 0.9524], ["Si", 0.1785, 0.5516, 0.6444], ["O", 0.4927, 0.4863, 0.7127], ["O", 0.0931, 0.5695, 0.8947], ["Y", 0.468, 0.8571, 0.8319], ["O", 0.5288, 0.0186, 0.8708], ["O", 0.8212, 0.3792, 0.6553], ["N", 0.3495, 0.9408, 0.8055], ["O", 0.2483, 0.2314, 0.7016], ["Si", 0.1083, 0.2244, 0.9399], ["O", 0.1786, 0.4149, 0.8683], ["O", 0.8649, 0.5448, 0.8004], ["O", 0.4024, 0.5308, 0.8174], ["Si", 0.1681, 0.5633, 0.8663], ["Si", 0.9133, 0.3295, 0.9438], ["Y", 0.1679, 0.9807, 0.9321], ["O", 0.1647, 0.4164, 0.6303], ["Si", 0.3301, 0.8534, 0.647], ["Si", 0.4179, 0.3205, 0.7047], ["O", 0.184, 0.551, 0.6791], ["Si", 0.2106, 0.6448, 0.7648], ["O", 0.088, 0.2867, 0.7304], ["O", 0.5854, 0.4562, 0.8226], ["O", 0.5062, 0.0133, 0.9652], ["Y", 0.9011, 0.5122, 0.7528], ["Y", 0.8718, 0.054, 0.8745], ["O", 0.8323, 0.2025, 0.9648], ["O", 0.3469, 0.1058, 0.8855], ["Si", 0.2735, 0.3751, 0.8898], ["O", 0.6919, 0.7952, 0.7138], ["O", 0.471, 0.2082, 0.7823], ["O", 0.9864, 0.011, 0.7188], ["O", 0.8655, 0.3203, 0.7342], ["O", 0.3542, 0.6834, 0.7825], ["O", 0.4778, 0.9743, 0.632], ["Si", 0.7403, 0.1563, 0.7302], ["O", 0.0248, 0.1021, 0.6255], ["Y", 0.1736, 0.6854, 0.9343]]}, "structure_after_r2scan": {"lattice_angstrom": [[9.567, 5.524, 0.0], [-9.567, 5.524, 0.0], [0.0, 0.0, 47.265]], "sites_fractional": [["Ga", 0.9988, 0.4989, 0.5932], ["Ga", 0.1661, 0.8351, 0.5939], ["Ga", 0.0027, 0.0069, 0.5926], ["Ga", 0.1639, 0.3317, 0.5959], ["Ga", 0.3329, 0.6666, 0.5914], ["Ga", 0.3281, 0.165, 0.5918], ["Ga", 0.4989, 0.4973, 0.5926], ["Ga", 0.6672, 0.8237, 0.5919], ["Ga", 0.4938, 0.9946, 0.5925], ["Ga", 0.6564, 0.3281, 0.592], ["Ga", 0.8322, 0.6622, 0.5972], ["Ga", 0.8303, 0.1546, 0.5956], ["N", 0.1637, 0.6652, 0.5796], ["N", 0.3317, 0.9993, 0.5791], ["N", 0.1672, 0.1722, 0.5784], ["N", 0.3316, 0.4995, 0.5802], ["N", 0.5009, 0.831, 0.58], ["N", 0.4957, 0.3305, 0.5776], ["N", 0.6689, 0.6576, 0.5789], ["N", 0.8294, 0.9945, 0.5792], ["N", 0.6659, 0.162, 0.5818], ["N", 0.8307, 0.4957, 0.5817], ["N", 0.9976, 0.8333, 0.5819], ["N", 0.9932, 0.3276, 0.5819], ["Ga", 0.1662, 0.6669, 0.5384], ["Ga", 0.333, 0.0003, 0.5383], ["Ga", 0.1672, 0.1683, 0.5381], ["Ga", 0.3331, 0.4991, 0.5389], ["Ga", 0.5005, 0.8331, 0.5384], ["Ga", 0.499, 0.3332, 0.5377], ["Ga", 0.6673, 0.6647, 0.5385], ["Ga", 0.833, 0.9997, 0.5384], ["Ga", 0.6673, 0.166, 0.5393], ["Ga", 0.8329, 0.5004, 0.5393], ["Ga", 0.999, 0.8331, 0.5396], ["Ga", 0.9993, 0.332, 0.5396], ["N", 0.0, 0.5, 0.5251], ["N", 0.1667, 0.8333, 0.5251], ["N", 0.0, 0.0, 0.5251], ["N", 0.1667, 0.3333, 0.5251], ["N", 0.3333, 0.6667, 0.5251], ["N", 0.3333, 0.1667, 0.5251], ["N", 0.5, 0.5, 0.5251], ["N", 0.6667, 0.8333, 0.5251], ["N", 0.5, 0.0, 0.5251], ["N", 0.6667, 0.3333, 0.5251], ["N", 0.8333, 0.6667, 0.5251], ["N", 0.8333, 0.1667, 0.5251], ["Ga", 0.0, 0.5, 0.4837], ["Ga", 0.1667, 0.8333, 0.4837], ["Ga", 0.0, 0.0, 0.4837], ["Ga", 0.1667, 0.3333, 0.4837], ["Ga", 0.3333, 0.6667, 0.4837], ["Ga", 0.3333, 0.1667, 0.4837], ["Ga", 0.5, 0.5, 0.4837], ["Ga", 0.6667, 0.8333, 0.4837], ["Ga", 0.5, 0.0, 0.4837], ["Ga", 0.6667, 0.3333, 0.4837], ["Ga", 0.8333, 0.6667, 0.4837], ["Ga", 0.8333, 0.1667, 0.4837], ["N", 0.1667, 0.6667, 0.4702], ["N", 0.3333, 1.0, 0.4702], ["N", 0.1667, 0.1667, 0.4702], ["N", 0.3333, 0.5, 0.4702], ["N", 0.5, 0.8333, 0.4702], ["N", 0.5, 0.3333, 0.4702], ["N", 0.6667, 0.6667, 0.4702], ["N", 0.8333, 1.0, 0.4702], ["N", 0.6667, 0.1667, 0.4702], ["N", 0.8333, 0.5, 0.4702], ["N", 0.0, 0.8333, 0.4702], ["N", 1.0, 0.3333, 0.4702], ["Ga", 0.1667, 0.6667, 0.4288], ["Ga", 0.3333, 1.0, 0.4288], ["Ga", 0.1667, 0.1667, 0.4288], ["Ga", 0.3333, 0.5, 0.4288], ["Ga", 0.5, 0.8333, 0.4288], ["Ga", 0.5, 0.3333, 0.4288], ["Ga", 0.6667, 0.6667, 0.4288], ["Ga", 0.8333, 1.0, 0.4288], ["Ga", 0.6667, 0.1667, 0.4288], ["Ga", 0.8333, 0.5, 0.4288], ["Ga", 0.0, 0.8333, 0.4288], ["Ga", 1.0, 0.3333, 0.4288], ["N", 0.0, 0.5, 0.4152], ["N", 0.1667, 0.8333, 0.4152], ["N", 0.0, 0.0, 0.4152], ["N", 0.1667, 0.3333, 0.4152], ["N", 0.3333, 0.6667, 0.4152], ["N", 0.3333, 0.1667, 0.4152], ["N", 0.5, 0.5, 0.4152], ["N", 0.6667, 0.8333, 0.4152], ["N", 0.5, 0.0, 0.4152], ["N", 0.6667, 0.3333, 0.4152], ["N", 0.8333, 0.6667, 0.4152], ["N", 0.8333, 0.1667, 0.4152], ["Ga", 0.0, 0.5, 0.3738], ["Ga", 0.1667, 0.8333, 0.3738], ["Ga", 0.0, 0.0, 0.3738], ["Ga", 0.1667, 0.3333, 0.3738], ["Ga", 0.3333, 0.6667, 0.3738], ["Ga", 0.3333, 0.1667, 0.3738], ["Ga", 0.5, 0.5, 0.3738], ["Ga", 0.6667, 0.8333, 0.3738], ["Ga", 0.5, 0.0, 0.3738], ["Ga", 0.6667, 0.3333, 0.3738], ["Ga", 0.8333, 0.6667, 0.3738], ["Ga", 0.8333, 0.1667, 0.3738], ["N", 0.1667, 0.6667, 0.3603], ["N", 0.3333, 1.0, 0.3603], ["N", 0.1667, 0.1667, 0.3603], ["N", 0.3333, 0.5, 0.3603], ["N", 0.5, 0.8333, 0.3603], ["N", 0.5, 0.3333, 0.3603], ["N", 0.6667, 0.6667, 0.3603], ["N", 0.8333, 1.0, 0.3603], ["N", 0.6667, 0.1667, 0.3603], ["N", 0.8333, 0.5, 0.3603], ["N", 0.0, 0.8333, 0.3603], ["N", 1.0, 0.3333, 0.3603], ["H", 0.3333, 1.0, 0.3387], ["H", 0.1667, 0.1667, 0.3387], ["H", 0.3333, 0.5, 0.3387], ["H", 0.5, 0.8333, 0.3387], ["H", 0.6667, 0.6667, 0.3387], ["H", 0.6667, 0.1667, 0.3387], ["H", 0.8333, 0.5, 0.3387], ["H", 0.0, 0.8333, 0.3387], ["H", 1.0, 0.3333, 0.3387], ["Ga", 0.0019, 0.4985, 0.0001], ["Ga", 0.169, 0.8394, 0.0013], ["Ga", 0.0068, 0.0143, 0.9953], ["Ga", 0.174, 0.3366, 0.0026], ["Ga", 0.3361, 0.6688, 0.0004], ["Ga", 0.3387, 0.1673, 0.999], ["Ga", 0.5054, 0.5039, 0.9996], ["Ga", 0.6684, 0.8374, 0.9993], ["Ga", 0.5023, 0.0002, 0.003], ["Ga", 0.6678, 0.3327, 0.0014], ["Ga", 0.8356, 0.6662, 0.9985], ["Ga", 0.8319, 0.1696, 0.0022], ["N", 0.168, 0.6681, 0.0129], ["N", 0.3343, 0.0027, 0.0151], ["N", 0.1741, 0.17, 0.0132], ["N", 0.338, 0.5043, 0.0141], ["N", 0.5003, 0.8316, 0.0143], ["N", 0.5002, 0.3367, 0.0136], ["N", 0.6711, 0.6705, 0.0126], ["N", 0.838, 0.0035, 0.0124], ["N", 0.6677, 0.1681, 0.0163], ["N", 0.8368, 0.5006, 0.0134], ["N", 0.9986, 0.8402, 0.0116], ["N", 0.0068, 0.3356, 0.0143], ["Ga", 0.1669, 0.6669, 0.0546], ["Ga", 0.3334, 0.0009, 0.0555], ["Ga", 0.1675, 0.1659, 0.0546], ["Ga", 0.3345, 0.5009, 0.0552], ["Ga", 0.5001, 0.8329, 0.0552], ["Ga", 0.4992, 0.3334, 0.0547], ["Ga", 0.6675, 0.6673, 0.0542], ["Ga", 0.8347, 0.0001, 0.0541], ["Ga", 0.6667, 0.1671, 0.0561], ["Ga", 0.8337, 0.5002, 0.0547], ["Ga", 0.9989, 0.8349, 0.0536], ["Ga", 0.0008, 0.3338, 0.0553], ["N", 0.0, 0.5, 0.0685], ["N", 0.1667, 0.8333, 0.0685], ["N", 0.0, 0.0, 0.0685], ["N", 0.1667, 0.3333, 0.0685], ["N", 0.3333, 0.6667, 0.0685], ["N", 0.3333, 0.1667, 0.0685], ["N", 0.5, 0.5, 0.0685], ["N", 0.6667, 0.8333, 0.0685], ["N", 0.5, 0.0, 0.0685], ["N", 0.6667, 0.3333, 0.0685], ["N", 0.8333, 0.6667, 0.0685], ["N", 0.8333, 0.1667, 0.0685], ["Ga", 0.0, 0.5, 0.1099], ["Ga", 0.1667, 0.8333, 0.1099], ["Ga", 0.0, 0.0, 0.1099], ["Ga", 0.1667, 0.3333, 0.1099], ["Ga", 0.3333, 0.6667, 0.1099], ["Ga", 0.3333, 0.1667, 0.1099], ["Ga", 0.5, 0.5, 0.1099], ["Ga", 0.6667, 0.8333, 0.1099], ["Ga", 0.5, 0.0, 0.1099], ["Ga", 0.6667, 0.3333, 0.1099], ["Ga", 0.8333, 0.6667, 0.1099], ["Ga", 0.8333, 0.1667, 0.1099], ["N", 0.1667, 0.6667, 0.1234], ["N", 0.3333, 1.0, 0.1234], ["N", 0.1667, 0.1667, 0.1234], ["N", 0.3333, 0.5, 0.1234], ["N", 0.5, 0.8333, 0.1234], ["N", 0.5, 0.3333, 0.1234], ["N", 0.6667, 0.6667, 0.1234], ["N", 0.8333, 1.0, 0.1234], ["N", 0.6667, 0.1667, 0.1234], ["N", 0.8333, 0.5, 0.1234], ["N", 0.0, 0.8333, 0.1234], ["N", 1.0, 0.3333, 0.1234], ["Ga", 0.1667, 0.6667, 0.1648], ["Ga", 0.3333, 1.0, 0.1648], ["Ga", 0.1667, 0.1667, 0.1648], ["Ga", 0.3333, 0.5, 0.1648], ["Ga", 0.5, 0.8333, 0.1648], ["Ga", 0.5, 0.3333, 0.1648], ["Ga", 0.6667, 0.6667, 0.1648], ["Ga", 0.8333, 1.0, 0.1648], ["Ga", 0.6667, 0.1667, 0.1648], ["Ga", 0.8333, 0.5, 0.1648], ["Ga", 0.0, 0.8333, 0.1648], ["Ga", 1.0, 0.3333, 0.1648], ["N", 0.0, 0.5, 0.1784], ["N", 0.1667, 0.8333, 0.1784], ["N", 0.0, 0.0, 0.1784], ["N", 0.1667, 0.3333, 0.1784], ["N", 0.3333, 0.6667, 0.1784], ["N", 0.3333, 0.1667, 0.1784], ["N", 0.5, 0.5, 0.1784], ["N", 0.6667, 0.8333, 0.1784], ["N", 0.5, 0.0, 0.1784], ["N", 0.6667, 0.3333, 0.1784], ["N", 0.8333, 0.6667, 0.1784], ["N", 0.8333, 0.1667, 0.1784], ["Ga", 0.0, 0.5, 0.2198], ["Ga", 0.1667, 0.8333, 0.2198], ["Ga", 0.0, 0.0, 0.2198], ["Ga", 0.1667, 0.3333, 0.2198], ["Ga", 0.3333, 0.6667, 0.2198], ["Ga", 0.3333, 0.1667, 0.2198], ["Ga", 0.5, 0.5, 0.2198], ["Ga", 0.6667, 0.8333, 0.2198], ["Ga", 0.5, 0.0, 0.2198], ["Ga", 0.6667, 0.3333, 0.2198], ["Ga", 0.8333, 0.6667, 0.2198], ["Ga", 0.8333, 0.1667, 0.2198], ["N", 0.1667, 0.6667, 0.2333], ["N", 0.3333, 1.0, 0.2333], ["N", 0.1667, 0.1667, 0.2333], ["N", 0.3333, 0.5, 0.2333], ["N", 0.5, 0.8333, 0.2333], ["N", 0.5, 0.3333, 0.2333], ["N", 0.6667, 0.6667, 0.2333], ["N", 0.8333, 1.0, 0.2333], ["N", 0.6667, 0.1667, 0.2333], ["N", 0.8333, 0.5, 0.2333], ["N", 0.0, 0.8333, 0.2333], ["N", 1.0, 0.3333, 0.2333], ["H", 0.3333, 1.0, 0.2549], ["H", 0.1667, 0.1667, 0.2549], ["H", 0.3333, 0.5, 0.2549], ["H", 0.5, 0.8333, 0.2549], ["H", 0.6667, 0.6667, 0.2549], ["H", 0.6667, 0.1667, 0.2549], ["H", 0.8333, 0.5, 0.2549], ["H", 0.0, 0.8333, 0.2549], ["H", 1.0, 0.3333, 0.2549], ["O", 0.7454, 0.6132, 0.9034], ["O", 0.2308, 0.6658, 0.7308], ["O", 0.6419, 0.8529, 0.9621], ["O", 0.2139, 0.3599, 0.9604], ["Si", 0.8941, 0.5503, 0.6569], ["Si", 0.3511, 0.5132, 0.9484], ["Si", 0.4261, 0.0283, 0.8976], ["Si", 0.4625, 0.3153, 0.6413], ["O", 0.6402, 0.8776, 0.7916], ["N", 0.9918, 0.1864, 0.6789], ["O", 0.6006, 0.1377, 0.7491], ["Si", 0.7384, 0.5704, 0.8183], ["Y", 0.6414, 0.1556, 0.656], ["N", 0.8391, 0.6526, 0.6387], ["O", 0.6808, 0.4107, 0.7565], ["O", 0.1335, 0.7448, 0.7737], ["Si", 0.9726, 0.6188, 0.8284], ["Si", 0.0546, 0.0869, 0.8056], ["O", 0.5875, 0.6361, 0.8595], ["O", 0.8351, 0.602, 0.847], ["O", 0.0081, 0.2868, 0.926], ["O", 0.7504, 0.7104, 0.8066], ["O", 0.4512, 0.2402, 0.7285], ["O", 0.8277, 0.8528, 0.8742], ["O", 0.5348, 0.1411, 0.9192], ["Si", 0.6416, 0.1782, 0.8557], ["O", 0.6688, 0.7764, 0.6282], ["O", 0.841, 0.8412, 0.9346], ["O", 0.7651, 0.0171, 0.9147], ["O", 0.4323, 0.6733, 0.6996], ["Si", 0.4301, 0.2412, 0.865], ["O", 0.3066, 0.8867, 0.9106], ["O", 0.3032, 0.438, 0.7644], ["O", 0.3714, 0.1735, 0.8337], ["N", 0.6038, 0.2983, 0.8676], ["O", 0.4784, 0.3055, 0.6754], ["O", 0.4865, 0.519, 0.961], ["N", 0.329, 0.838, 0.6815], ["O", 0.4856, 0.4629, 0.6306], ["Y", 0.8271, 0.459, 0.8856], ["O", 0.1975, 0.8524, 0.6318], ["O", 0.823, 0.1729, 0.8], ["Si", 0.7583, 0.7469, 0.6511], ["O", 0.0566, 0.1559, 0.8363], ["N", 0.0817, 0.4723, 0.7719], ["O", 0.7746, 0.0399, 0.7397], ["O", 0.1808, 0.2289, 0.9081], ["Si", 0.0775, 0.1726, 0.7067], ["O", 0.6304, 0.3027, 0.9642], ["N", 0.0571, 0.0783, 0.9568], ["O", 0.3303, 0.4978, 0.914], ["O", 0.8008, 0.1084, 0.6359], ["Si", 0.7107, 0.8737, 0.9318], ["O", 0.9388, 0.5714, 0.69], ["O", 0.6062, 0.7486, 0.9092], ["O", 0.3195, 0.6347, 0.9598], ["Si", 0.4366, 0.1145, 0.8105], ["O", 0.8205, 0.3621, 0.9216], ["O", 0.6478, 0.643, 0.6744], ["N", 0.0358, 0.5241, 0.8406], ["O", 0.3096, 0.6954, 0.8574], ["O", 0.1323, 0.0014, 0.7945], ["Si", 0.1322, 0.3535, 0.7617], ["O", 0.701, 0.9742, 0.8405], ["O", 0.5838, 0.13, 0.8229], ["O", 0.0338, 0.5572, 0.6352], ["Si", 0.8185, 0.9243, 0.7307], ["Si", 0.2991, 0.6965, 0.6984], ["Si", 0.1735, 0.8756, 0.7985], ["O", 0.3205, 0.1841, 0.63], ["Si", 0.6949, 0.7154, 0.8861], ["O", 0.8092, 0.2372, 0.86], ["O", 0.0071, 0.7507, 0.9188], ["O", 0.8201, 0.6224, 0.9606], ["Si", 0.6991, 0.7725, 0.7815], ["Y", 0.9478, 0.3599, 0.6915], ["O", 0.5552, 0.6379, 0.7703], ["Si", 0.4802, 0.4971, 0.8425], ["Y", 0.0009, 0.3216, 0.8224], ["O", 0.3117, 0.6919, 0.6325], ["O", 0.0907, 0.2263, 0.785], ["O", 0.1686, 0.8421, 0.963], ["O", 0.3579, 0.145, 0.9589], ["O", 0.8195, 0.8328, 0.7578], ["O", 0.0134, 0.4839, 0.9605], ["O", 0.5879, 0.2875, 0.6291], ["Si", 0.5634, 0.6491, 0.7014], ["Si", 0.919, 0.0713, 0.6521], ["O", 0.7133, 0.1533, 0.6971], ["N", 0.384, 0.3701, 0.8671], ["Si", 0.4021, 0.5695, 0.784], ["Si", 0.5516, 0.2538, 0.7543], ["Si", 0.8536, 0.7026, 0.9312], ["O", 0.8889, 0.9774, 0.8025], ["O", 0.0692, 0.7827, 0.8239], ["Si", 0.766, 0.015, 0.8089], ["O", 0.8594, 0.9083, 0.6632], ["Si", 0.5131, 0.1544, 0.9527], ["Si", 0.1758, 0.5472, 0.6449], ["O", 0.4904, 0.4877, 0.7135], ["O", 0.0844, 0.5721, 0.8948], ["Y", 0.4608, 0.8579, 0.8321], ["O", 0.521, 0.0202, 0.871], ["O", 0.8157, 0.3758, 0.6563], ["N", 0.3406, 0.9405, 0.8064], ["O", 0.2441, 0.2324, 0.7028], ["Si", 0.1005, 0.2241, 0.9397], ["O", 0.1699, 0.4174, 0.8685], ["O", 0.8578, 0.5455, 0.8005], ["O", 0.3978, 0.5351, 0.818], ["Si", 0.1609, 0.5668, 0.8665], ["Si", 0.9082, 0.3327, 0.944], ["Y", 0.166, 0.9832, 0.9321], ["O", 0.1661, 0.4135, 0.6309], ["Si", 0.3253, 0.8496, 0.6472], ["Si", 0.4139, 0.3219, 0.7052], ["O", 0.1802, 0.5475, 0.6796], ["Si", 0.2038, 0.6454, 0.765], ["O", 0.0819, 0.2898, 0.7301], ["O", 0.578, 0.455, 0.8228], ["O", 0.5015, 0.0147, 0.9654], ["Y", 0.8932, 0.5126, 0.7526], ["Y", 0.8643, 0.0595, 0.8761], ["O", 0.8289, 0.2073, 0.9655], ["O", 0.3386, 0.1078, 0.8866], ["Si", 0.2647, 0.3766, 0.8896], ["O", 0.6861, 0.797, 0.7149], ["O", 0.4604, 0.2078, 0.7828], ["O", 0.9818, 0.0137, 0.7204], ["O", 0.8569, 0.3195, 0.7345], ["O", 0.3461, 0.684, 0.7832], ["O", 0.4734, 0.9708, 0.6323], ["Si", 0.7314, 0.1554, 0.731], ["O", 0.0231, 0.0961, 0.6262], ["Y", 0.1681, 0.6876, 0.9346]]}, "definitions": "The barrier for holes is the channel's valence edge less the insulator's, and that for electrons is the insulator's conduction edge less the channel's. By our own rule, the glass's valence edge passes over one filled level for every 20 anions, which in oxides usually puts it 0.2 to 0.7 eV under the highest, and with nitrogen can put it further. Its conduction edge passes over up to as many empty levels that are spread over fewer than ten atoms.", "run_times": ["r²SCAN and HSE06 on the channel's crystal (4 atoms): 11 s on 16 vCPUs (Intel Xeon).", "melt, quench and vibrations of the glass with PET-MAD, 6 runs (112 atoms): 1,981 to 2,638 s each on 4 vCPUs (AMD EPYC).", "r²SCAN relaxation of the glass in the DFT code, 6 runs (112 atoms): 280 to 476 s each on 16 vCPUs (Intel Xeon).", "levels of the glass in the DFT code, once with HSE06 and twice with dielectric-dependent PBE0, 6 runs (112 atoms): 243 to 401 s each on 16 vCPUs (Intel Xeon).", "melt and quench of the insulator on the channel with PET-MAD, 10 runs (303 atoms): 798 to 1,697 s each on 16 vCPUs (AMD EPYC, Intel Xeon).", "r²SCAN relaxation of the stack in the DFT code, 10 runs (393 atoms): 479 to 1,305 s each on 16 vCPUs (Intel Xeon)."]}